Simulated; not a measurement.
{"formula": "Ca8Mg2Rh", "space_group": "C2/m", "property": "Bader charges", "method": {"name": "r²SCAN, with Bader's analysis of the density", "program": "our DFT code", "known_error": "In our tests on over 100 crystals, our DFT code's and VASP's mean charges of an element differed by 0.01 e in the median, and by about 0.3 e at most, in perchlorates, where our DFT code's match a calculation with all the electrons."}, "notes": ["A Bader charge is not an oxidation state: in a salt it's usually smaller, and in an alloy it also counts how the atoms share the space.", "Our own script averages the atoms' charges, and gives any maximum of the density on a bond between two like atoms of a non-metal or metalloid to those atoms.", "Electrons between the atoms, as in an electride, count as an atom's unless the density has a maximum there."], "values": {"mean_charges_e": {"Ca": 1.1, "Mg": -2.58, "Rh": -3.63}, "mean_basin_volumes_Å3": {"Ca": 20.7, "Mg": 71.0, "Rh": 64.8}}, "structure": {"cell": {"a": 19.073, "b": 5.775, "c": 7.23, "beta": 110.65}, "sites": [["Ca", "4i", 0.0921, 0, 0.3998], ["Ca", "4i", 0.1369, 0, 0.9411], ["Ca", "4i", 0.2941, 0, 0.7267], ["Ca", "4i", 0.4862, 0, 0.2145], ["Mg", "4i", 0.319, 0, 0.2849], ["Rh", "2a", 0, 0, 0]], "relaxed_in": "r²SCAN", "starting_structure": "a calculated one from the Alexandria database"}, "ground_state": {"method": "r²SCAN", "program": "our DFT code", "energy_above_hull_meV_per_atom": 56, "magnetic_order": "none"}, "run_times": {"this_property": ["Our DFT code, r²SCAN single point with Bader charges (11 atoms, 243 k-points): 18 s on 16 vCPUs (AMD EPYC)."]}}